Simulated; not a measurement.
{"formula": "Zn2NiTeO6", "space_group": "C2/c", "property": "magnetic ordering temperature, exchange couplings and magnons", "method": {"name": "r²SCAN+U (U = 2.4 eV on Ni) fit to collinear orders' energies, with a classical Monte Carlo", "program": "The DFT code and UppASD 6.0.2", "known_error": "On oxides and fluorides with a U it was mostly too low, and came within a quarter of the measured ordering temperature for 7 of 9 in our first test but only 1 of 11 in a second, where it gave 0.1 to 2 times the measured one, and it was far too high for a ferromagnetic iodide."}, "notes": ["These values belong to the calculated collinear order, which may well not be the real one, and another order would have others.", "The couplings are from the energies of collinear orders, with the relaxed crystal held. 15 runs were made, in cells of up to 40 atoms. The k-meshes have 24 to 45 points.", "The model leaves out anisotropy, which can hold a collinear order against a small gain.", "The Curie–Weiss temperature is much rougher than an ordering temperature, and can have the wrong sign where couplings compete.", "A coupling's neighbours are the number of such pairs that an atom of its first site has, on average.", "With the same couplings, quantum spins S would have mean-field and Curie–Weiss temperatures (S + 1)/S times as large as these classical ones.", "With a U the couplings and magnons may still be too strong. Classical spins order too low, which can hide that in the temperature.", "The values leave out spin–orbit coupling.", "The remaining notes are on the crystal's structure and ground state.", "In our tests on oxides of divalent Mn or Ni, the gap in r²SCAN with a U was mostly too narrow, by up to 1.8 eV.", "r²SCAN+U can choose the wrong magnetic order, or give one to a crystal that really has none."], "caution": "Some of these results are doubtful; see the notes after them.", "structure": {"cell": {"a": 10.149, "b": 8.578, "c": 5.352, "beta": 111.36}, "sites": [["Zn", "8f", 0.2048, 0.091, 0.3667], ["Ni", "4e", 0, 0.4126, 0.25], ["Te", "4e", 0, 0.7572, 0.25], ["O", "8f", 0.1066, 0.4073, 0.9898], ["O", "8f", 0.1155, 0.087, 0.9783], ["O", "8f", 0.1243, 0.2591, 0.5375]], "relaxed_in": "r²SCAN+U (U = 2.4 eV on Ni)", "starting_structure": "a calculated one from the Alexandria database"}, "values": {"curie_temperature_K": null, "mean_field_temperature_K": null, "curie_weiss_temperature_K": 26, "model_keeps_the_order": false, "magnon_bandwidth_meV": null, "mean_spins_with_what_they_induce_μB": {"Ni": 2.0}, "chief_couplings": [{"pair": "Ni–Ni", "distance_Å": 3.07, "neighbours": 2, "J_meV": 3.56}, {"pair": "Ni–Ni", "distance_Å": 5.35, "neighbours": 2, "J_meV": -0.08}, {"pair": "Ni–Ni", "distance_Å": 5.55, "neighbours": 2, "J_meV": 0.05}, {"pair": "Ni–Ni", "distance_Å": 7.28, "neighbours": 4, "J_meV": -0.09}]}, "ground_state": {"method": "r²SCAN+U", "program": "dft", "energy_above_hull_meV_per_atom": 46, "magnetic_order": "ferromagnetic", "kind_of_order_is_decided_in_this_method": false}, "notes_on_the_results": {"notes": ["They are fitted to E = −Σ J e·e over pairs of unit vectors, so a positive J favours parallel spins. There are 6 couplings, out to 7.3 Å, which take in those of longer bonds. Of the couplings, 2 are too small to tell from none, and taken as none. The fit misses the energies by 0.02 meV per spin, where those energies span 7.5 meV per spin. One of the orders lies 0.23 meV per spin below the calculated order.", "All of one atom's couplings add up to: Ni +6.72 meV.", "Cooled in UppASD, the model ends in another collinear order, 0.25 meV per spin below this order. That gain is 7.0% of the cooled state's energy. In that state the Ni–Ni pairs at 5.55 Å that are parallel in this order have a mean cosine of −1.00, and the Ni–Ni pairs at 7.28 Å that are parallel in this order have a mean cosine of −1.00.", "In a classical Monte Carlo (UppASD) the cooled state orders at 6.9 K, against 28 K in mean field. Since that state isn't the collinear order that was calculated, neither of its temperatures is given as a value.", "The remaining notes are on the crystal's structure and ground state.", "The magnetic order is undecided, since the lowest states are too close to rank with confidence.", "The gap depends on the order: in r²SCAN+U and on the same k-points, another state, with opposed spins and no net moment, has a gap that is 0.07 eV wider."]}, "run_times": {"this_property": ["r²SCAN+U single point, 2 runs (20 atoms, 45 k-points, spin-polarised): 19 to 38 s each on 4 vCPUs (AMD EPYC).", "r²SCAN+U single point, 13 runs (40 atoms, spin-polarised): from 16 s (30 k-points) to 33 s (24 k-points) on 16 vCPUs, summing to 4.5 min.", "UppASD, classical Heisenberg Monte Carlo temperature scan with the model's ground state (2 spins and 10 couplings per cell, supercells of some thousands of spins): 24 s on 16 vCPUs (AMD EPYC).", "Together these used 81 vCPU-minutes."]}}